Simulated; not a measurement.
{"formula": "Ca2AgZn7", "space_group": "P-4m2", "property": "orbital make-up of the electronic states", "method": {"name": "r²SCAN, with Löwdin's projections of the states", "program": "our DFT code", "known_error": "In our tests on 61 crystals, our DFT code and VASP agreed within 0.05 eV on a centre and 1 point on a share nine times in ten, but another choice of orbitals often changes a share by 10 to 60% of itself, and typically moves a centre by 0.1 eV, or by 0.3 for an early metal's d and 0.7 for a metal's p."}, "notes": ["Our DFT code projects the states on free atoms' orbitals, made orthogonal by Löwdin's method, and our own script averages over energy, so counts and shares are approximate.", "A shell's centre is the mean energy of the middle 80% of its filled states, over all its element's atoms, and its marks are the means around their 10% and 90% points. Its count includes its share of the bonds, so a formally empty shell has one too.", "In our tests against measurement (in arXiv:1505.05245 and arXiv:2007.11150), r²SCAN put the d states of Zn and Cd 1.6 to 3.2 eV too high.", "Energies are from the Fermi level, and states are counted down to −12 eV, or −17 for Zn 3d. A shell may have gaps between its marks, so its centre is a mean and needn't be a level. Weight in a distant band can pull a mark far out, and the centre too.", "Densities of states are of both spins, and are converged to about 5%, except beside narrow peaks and in dips. Those at the Fermi level are averaged over about 0.1 eV, so beside a steep edge they take in its tail.", "The empty d shell of Ca is projected on for the shares, and not for the counts.", "The d shell of Ca is wide enough to take in part of the neighbours' states, so its weight at the Fermi level can be too high."], "caution": "Some of these results are doubtful; see the notes after them.", "values": {"filled_shells": {"Ag 4d": {"electrons_per_atom": 9.9, "centre_eV": -5.2, "lower_mark_eV": -6.4, "upper_mark_eV": -4.4}, "Zn 3d": {"electrons_per_atom": 10.0, "centre_eV": -7.48, "lower_mark_eV": -7.9, "upper_mark_eV": -6.9}}, "states_at_the_fermi_level_per_eV_per_atom": 0.45, "mean_states_per_eV_per_atom_in_ranges_from_the_fermi_level": {"−1.5 to 0 eV": 0.38, "−0.3 to 0 eV": 0.44, "0 to 0.3 eV": 0.43, "0 to 1.5 eV": 0.39}, "shares_at_the_fermi_level_percent": {"Ca 3d": 31, "Zn 3d": 1, "Ag 4d": 1, "the rest": 67}, "states_at_the_fermi_level_per_eV_per_atom_of_its_element": {"Ca 3d": 0.7, "Ag 4d": 0.042, "Zn 3d": 0.007}}, "structure": {"cell": {"a": 4.159, "c": 10.93}, "sites": [["Ca", "2g", 0, 0.5, 0.2563], ["Ag", "1a", 0, 0, 0], ["Zn", "1b", 0.5, 0.5, 0], ["Zn", "1c", 0.5, 0.5, 0.5], ["Zn", "1d", 0, 0, 0.5], ["Zn", "2g", 0, 0.5, 0.6321], ["Zn", "2g", 0, 0.5, 0.8577]], "relaxed_in": "r²SCAN", "starting_structure": "a calculated one from the Alexandria database"}, "ground_state": {"method": "r²SCAN", "program": "our DFT code", "energy_above_hull_meV_per_atom": 37, "magnetic_order": "none"}, "notes_on_the_results": {"notes": ["Within 1.5 eV of the Fermi level the density of states, per eV and atom and averaged over about 0.1 eV, is highest (0.46) at +0.50 eV. Within 1.5 eV of the Fermi level it is lowest (0.31) at the upper end of that range.", "The rest of the states lies in shells that aren't named, such as most elements' outer s, or in no orbital, as between the atoms. At the Fermi level it is so large that the named shells are a poor description. Most metals' empty p shells aren't projected on, so their neighbours' counts and shares take in part of that weight."]}, "run_times": {"this_property": ["Our DFT code, r²SCAN single point with density of states, 2 runs (10 atoms, 324 k-points, 1,536-point k-mesh for the density of states): 28 to 30 s each on 16 vCPUs (AMD EPYC).", "Of these, the runs added for the analysis of the shells (methods run: r²SCAN) used 7.5 vCPU-minutes.", "Of these, the runs added for the analysis of the Fermi level (methods run: r²SCAN) used 8.0 vCPU-minutes.", "A calculation may also rest on runs that weren't added for it."]}}